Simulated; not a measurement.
{"material": "amorphous SiO₂/largely crystalline HfO₂ with an oxide layer of 50% Gd and 50% La, at 10.9×10¹⁴ cations/cm²", "family": "thinner and thicker dipole layers between amorphous silica and largely crystalline hafnia", "design": {"dopant": "Gd", "codopant": "La", "share": 50, "cations": 12}, "added_cations_1e14_per_cm2": {"Gd": 5.44, "La": 5.44}, "method": "Learned potentials made this structure. NEP89 quenched the two films, and PET-MAD relaxed them, and then, with every mass set to 25 u, melted the middle of the stack at 5000 K, held it at 3200 K for 4.5 ps, cooled it to 1400 K in 9 ps and then to 100 K, and relaxed it. r²SCAN in VASP at 420 eV (PAW, Γ point, dipole correction) then relaxed it for up to 12 steps, towards 0.12 eV/Å. Atoms tagged 0 stayed where the potentials put them, and those tagged 2 moved as one body. A threshold shift is the vacuum step of a blank, which is the same stack with a layer of HfO₂, less this stack's. The learned potential is poor for open 4f shells, so it melted Y in place of Gd, and only the DFT relaxation tells the two apart. There Gd is trivalent, with its 4f electrons held in the core, so their levels are left out of the gap. Our DFT code has no PAW file of Eu, Gd or Yb with 4f in the core, so VASP calculated these cells. The undoped ones are our DFT code's. The blank's layer has as many cations as this one. What HSE06 adds to the blank is taken from a blank with eight. No cell was tested for whether bonds still join the silica to the hafnia.", "check_against_measurements": "At this dose the method failed its check. With La, Al and Y, mean shifts from the blank were 0.37 V off, where predicting no shift gives 0.29, though the three came out in the measured order. From the stack with no layer, which wasn't the check's zero, they were 0.20 V off. The measured values were interpolated or scaled from other doses, and the other elements and quantities are unchecked at this one. Measured with Gd alone, in other stacks: about −0.35 V from a cap of unknown dose, though +0.11 V without the gate's silicon overlayer (Caraveo-Frescas et al., Applied Physics Letters, 2012). Measured with La alone, in other stacks: −55 mV for each 10¹⁴/cm² (Suarez-Segovia et al., IEEE Electron Device Letters), and −0.35 V from a cap of unknown dose (Sato et al., VLSI Symposium 2008).", "limits": "There is no silicon channel, gate metal or fixed charge, and the layer was put at the interface by hand. The potentials have no explicit long-range electrostatics. PET-MAD's energies favour large dipoles more than r²SCAN's do, so it probably exaggerates differences between layers. The slab's free faces can set its gap. The melt's height is fixed by an assumed volume for each oxide, which the added thickness mostly repeats.", "note": "This is one small glass. Its step scatters from glass to glass by 0.6 to 1.2 V, depending on the layer, so only the mean of many is a prediction. A state's shares are of its weight inside VASP's PAW spheres, and another division would give other shares.", "zero_of_the_shifts": "The blank only adds HfO₂ to HfO₂, which should shift nothing, yet its vacuum step lies 0.41 ± 0.05 V from that of the stack with no layer, for an unknown cause. So the zero of these shifts is unsure by about that much, and those from the blank were mostly more negative than the measured ones.", "threshold_shift_of_all_cells_V": {"mean": -0.717, "standard_error": 0.077, "cells": 127, "mean_from_the_stack_with_no_layer": -0.307}, "r2SCAN": {"vacuum_step_hafnia_less_silica_eV": -0.593, "slab_gap_eV": 4.423, "highest_filled_state_shares": {"O": 0.92, "Si": 0.0, "Hf": 0.05, "La": 0.03, "Gd": 0.01}, "lowest_empty_state_shares": {"O": 0.15, "Si": 0.0, "Hf": 0.85, "La": 0.0, "Gd": 0.0}, "threshold_shift_V": -1.536, "largest_force_left_eV_per_angstrom": 0.86, "dopants": {"Gd": {"effective_coordination_number": 5.5, "oxygen_bond_angstrom": 2.275, "share_of_its_oxygens_on_Si": 0.36, "share_of_its_oxygens_on_Hf": 0.5}, "La": {"effective_coordination_number": 5.02, "oxygen_bond_angstrom": 2.398, "share_of_its_oxygens_on_Si": 0.3, "share_of_its_oxygens_on_Hf": 0.52}}, "Si_O_Si_bridges": 42, "oxygens_on_one_Si": 12, "O_O_bonds": 0}, "structure_from_the_learned_potentials": {"cell_angstrom": [10.5, 10.5, 31.0], "elements": "O Si O O O O O O O O O O O Si Si Si O O Si Si O O O O Si Si O Si Si O Si O Si O O O O Si O Si Si O O O Si O O O O O Si O O O O O O O Si O Si O Si O O Si Si Si Si O O O O Hf O O O Hf O O O Hf O O Hf O O Hf Hf O O Hf O O O O Hf O O O O Hf Hf O Hf O Hf Hf O Hf O O O Hf O O Hf O O Hf O O O Hf Hf O Hf O O O O Hf Hf O O Hf O O O O O Hf O O O La Gd La O O Gd O O O O O O O Gd Gd Gd O Gd O O La O La O O La La O O", "tags": "100110001110111100110010000011100110110001111101011010011110000111001100121121222111221122211111122121222221211212221121221121112212211221112221111111111111111111111111111111", "positions_angstrom": [[0.026, 4.77, 13.749], [8.002, 7.991, 6.132], [7.133, 3.147, 7.503], [7.837, 6.554, 9.573], [10.09, 6.818, 12.356], [8.863, 3.274, 5.595], [6.727, 7.056, 5.745], [1.797, 2.548, 8.582], [8.574, 1.834, 11.913], [2.766, 5.417, 11.229], [4.386, 9.814, 10.863], [3.029, 1.208, 6.668], [1.379, 10.249, 14.595], [8.204, 0.442, 15.539], [10.102, 1.864, 11.465], [9.492, 8.249, 11.838], [7.755, 9.486, 5.47], [6.931, 1.698, 5.246], [7.036, 1.483, 11.516], [4.348, 7.823, 14.117], [6.109, 5.636, 7.878], [7.339, 0.576, 7.606], [0.058, 3.209, 10.611], [2.779, 5.827, 8.483], [5.842, 5.8, 6.291], [6.678, 1.872, 8.373], [9.803, 2.257, 8.051], [6.895, 0.259, 6.048], [4.392, 8.869, 9.554], [8.974, 1.854, 15.325], [9.362, 5.916, 13.618], [10.271, 7.116, 8.263], [10.006, 3.238, 6.732], [9.415, 8.493, 10.233], [5.104, 5.785, 10.196], [5.298, 10.439, 6.05], [3.289, 7.751, 9.93], [6.985, 9.312, 12.972], [10.113, 4.796, 7.178], [2.876, 5.554, 6.884], [8.895, 7.682, 8.921], [6.949, 1.912, 9.951], [6.1, 2.338, 12.499], [7.987, 8.201, 12.426], [0.933, 10.422, 13.093], [0.396, 1.518, 12.86], [8.03, 8.326, 7.716], [5.814, 8.39, 13.601], [1.516, 6.285, 6.299], [6.79, 10.388, 11.766], [3.54, 9.796, 12.253], [4.183, 9.732, 8.215], [10.205, 9.492, 12.58], [0.881, 2.665, 6.083], [4.234, 6.1, 6.16], [2.051, 10.303, 11.932], [4.184, 0.931, 16.449], [6.856, 0.849, 16.345], [3.426, 6.125, 9.968], [3.01, 3.944, 6.69], [10.464, 6.344, 6.839], [6.355, 4.455, 5.476], [4.367, 0.51, 7.253], [9.285, 6.818, 14.935], [0.05, 0.903, 10.19], [6.243, 6.514, 9.232], [2.219, 2.569, 7.002], [7.271, 3.165, 5.89], [0.366, 2.247, 9.278], [5.781, 8.072, 9.265], [9.401, 7.14, 5.833], [5.075, 1.674, 8.156], [7.576, 10.038, 21.797], [9.218, 10.178, 25.326], [5.495, 7.15, 19.864], [0.697, 10.099, 21.252], [5.718, 8.715, 23.933], [9.22, 6.032, 21.583], [2.218, 0.938, 23.746], [2.219, 3.463, 23.934], [7.469, 0.972, 25.702], [0.889, 5.466, 17.686], [4.262, 6.193, 14.002], [7.761, 2.742, 18.344], [7.467, 7.596, 24.223], [3.966, 6.223, 25.694], [7.719, 4.744, 21.854], [4.066, 3.315, 19.994], [2.218, 10.18, 25.328], [3.969, 9.031, 25.754], [9.216, 0.932, 23.743], [5.683, 0.724, 21.592], [7.413, 2.014, 21.869], [4.218, 4.149, 18.214], [1.012, 9.847, 18.319], [7.493, 7.343, 21.992], [7.738, 3.343, 20.3], [3.968, 0.972, 25.698], [2.218, 8.713, 23.935], [9.101, 7.32, 19.951], [5.719, 6.189, 23.741], [2.145, 6.176, 21.614], [3.968, 2.348, 24.227], [9.218, 3.458, 23.938], [5.718, 4.932, 25.323], [7.465, 3.782, 25.753], [3.967, 7.599, 24.224], [0.514, 3.466, 20.571], [7.467, 9.03, 25.749], [4.033, 8.507, 20.299], [3.919, 9.076, 18.304], [0.469, 3.779, 25.753], [0.541, 4.85, 21.963], [5.719, 10.181, 25.326], [9.22, 8.71, 23.935], [0.465, 6.22, 25.703], [9.326, 0.557, 21.576], [5.737, 9.71, 20.228], [9.222, 6.182, 23.742], [2.242, 0.899, 21.67], [2.212, 6.187, 23.744], [3.969, 3.782, 25.752], [10.172, 4.212, 16.71], [0.35, 8.539, 19.744], [0.468, 7.593, 24.228], [0.199, 7.279, 17.961], [7.476, 8.602, 20.286], [2.199, 7.561, 20.037], [0.469, 9.029, 25.754], [7.468, 6.223, 25.694], [3.727, 10.069, 21.566], [2.218, 4.931, 25.326], [7.467, 2.345, 24.228], [0.399, 7.398, 21.983], [3.872, 7.328, 22.082], [0.468, 2.344, 24.227], [5.718, 3.465, 23.932], [4.045, 2.087, 22.08], [7.025, 8.824, 18.211], [0.498, 2.057, 22.17], [5.721, 0.939, 23.746], [9.218, 4.93, 25.326], [0.466, 0.97, 25.698], [2.173, 2.192, 20.087], [7.501, 10.31, 14.175], [8.561, 7.66, 16.932], [2.095, 5.518, 13.256], [10.054, 1.078, 17.949], [3.992, 8.313, 15.607], [9.13, 9.861, 19.792], [5.617, 0.082, 18.091], [3.319, 8.285, 12.915], [9.543, 1.997, 20.154], [9.379, 4.574, 19.958], [9.137, 9.945, 16.352], [4.245, 0.187, 13.357], [3.58, 4.784, 21.303], [1.39, 1.807, 16.62], [5.493, 1.29, 14.591], [0.422, 2.87, 14.873], [2.498, 10.034, 16.538], [6.765, 6.007, 16.875], [5.714, 5.765, 21.599], [5.589, 3.439, 15.056], [2.505, 5.615, 16.637], [3.397, 3.276, 16.321], [1.568, 4.761, 19.414], [4.71, 6.654, 17.505], [5.917, 4.11, 20.195], [2.432, 3.663, 14.222], [7.63, 3.884, 16.505], [5.825, 4.641, 13.03], [7.925, 5.208, 13.321], [5.249, 1.607, 19.773]]}, "structure_after_r2SCAN": {"cell_angstrom": [10.5, 10.5, 31.0], "elements": "O Si O O O O O O O O O O O Si Si Si O O Si Si O O O O Si Si O Si Si O Si O Si O O O O Si O Si Si O O O Si O O O O O Si O O O O O O O Si O Si O Si O O Si Si Si Si O O O O Hf O O O Hf O O O Hf O O Hf O O Hf Hf O O Hf O O O O Hf O O O O Hf Hf O Hf O Hf Hf O Hf O O O Hf O O Hf O O Hf O O O Hf Hf O Hf O O O O Hf Hf O O Hf O O O O O Hf O O O La Gd La O O Gd O O O O O O O Gd Gd Gd O Gd O O La O La O O La La O O", "tags": "100110001110111100110010000011100110110001111101011010011110000111001100121121222111221122211111122121222221211212221121221121112212211221112221111111111111111111111111111111", "positions_angstrom": [[0.192, 5.028, 13.581], [8.002, 7.991, 6.132], [7.133, 3.147, 7.503], [7.833, 6.563, 9.582], [10.071, 7.191, 12.566], [8.863, 3.274, 5.595], [6.727, 7.056, 5.745], [1.797, 2.548, 8.582], [8.562, 2.201, 11.93], [2.768, 5.551, 11.28], [4.427, 9.892, 10.835], [3.029, 1.208, 6.668], [1.343, 10.554, 14.488], [8.333, 0.906, 15.386], [10.062, 2.102, 11.419], [9.448, 8.488, 11.828], [7.755, 9.486, 5.47], [6.931, 1.698, 5.246], [7.036, 1.843, 11.501], [4.465, 8.24, 14.179], [6.109, 5.636, 7.878], [7.339, 0.576, 7.606], [0.052, 3.382, 10.499], [2.779, 5.827, 8.483], [5.842, 5.8, 6.291], [6.678, 1.872, 8.373], [9.803, 2.257, 8.051], [6.895, 0.259, 6.048], [4.414, 8.905, 9.565], [9.046, 2.328, 15.13], [9.564, 6.196, 13.825], [10.271, 7.116, 8.263], [10.006, 3.238, 6.732], [9.426, 8.527, 10.206], [5.098, 5.824, 10.193], [5.298, 10.439, 6.05], [3.307, 7.793, 9.912], [7.075, 9.683, 12.98], [10.113, 4.796, 7.178], [2.876, 5.554, 6.884], [8.895, 7.682, 8.921], [7.008, 2.045, 9.907], [6.088, 2.812, 12.34], [7.898, 8.49, 12.306], [0.924, 10.644, 12.974], [0.442, 1.75, 12.734], [8.03, 8.326, 7.716], [5.882, 8.938, 13.737], [1.516, 6.285, 6.299], [6.727, 10.793, 11.858], [3.548, 10.038, 12.2], [4.183, 9.732, 8.215], [10.149, 9.788, 12.452], [0.881, 2.665, 6.083], [4.234, 6.1, 6.16], [2.041, 10.432, 11.828], [4.258, 1.592, 16.271], [6.884, 1.262, 16.012], [3.41, 6.167, 9.98], [3.01, 3.944, 6.69], [10.464, 6.344, 6.839], [6.355, 4.455, 5.476], [4.367, 0.51, 7.253], [9.796, 6.869, 15.316], [-0.039, 1.035, 10.217], [6.237, 6.533, 9.224], [2.219, 2.569, 7.002], [7.271, 3.165, 5.89], [0.359, 2.315, 9.264], [5.801, 8.098, 9.268], [9.401, 7.14, 5.833], [5.075, 1.674, 8.156], [7.72, 11.061, 21.611], [9.325, 11.184, 25.079], [5.513, 8.031, 19.642], [0.824, 11.071, 21.082], [5.825, 9.721, 23.686], [9.308, 6.94, 21.32], [2.325, 1.944, 23.499], [2.326, 4.469, 23.688], [7.576, 1.978, 25.455], [0.728, 6.105, 16.981], [4.55, 6.619, 14.076], [7.693, 3.299, 18.161], [7.574, 8.602, 23.976], [4.074, 7.228, 25.447], [7.821, 5.682, 21.595], [4.172, 4.218, 19.777], [2.326, 11.186, 25.081], [4.076, 10.036, 25.507], [9.323, 1.938, 23.496], [5.79, 1.679, 21.388], [7.492, 3.012, 21.632], [4.251, 5.042, 17.967], [1.129, 10.646, 18.201], [7.613, 8.306, 21.776], [7.809, 4.232, 20.018], [4.076, 1.978, 25.451], [2.326, 9.719, 23.688], [9.167, 8.218, 19.692], [5.826, 7.195, 23.494], [2.261, 7.201, 21.446], [4.075, 3.353, 23.98], [9.325, 4.464, 23.691], [5.825, 5.938, 25.076], [7.572, 4.788, 25.506], [4.074, 8.604, 23.978], [0.616, 4.431, 20.139], [7.574, 10.036, 25.503], [4.145, 9.461, 20.1], [4.045, 9.978, 18.161], [0.577, 4.785, 25.506], [0.676, 5.866, 21.487], [5.826, 11.187, 25.079], [9.327, 9.715, 23.688], [0.573, 7.226, 25.456], [9.493, 1.544, 21.361], [5.873, 10.593, 20.111], [9.329, 7.188, 23.495], [2.332, 1.882, 21.434], [2.32, 7.192, 23.497], [4.076, 4.788, 25.506], [10.133, 4.463, 16.583], [0.469, 9.36, 19.554], [0.575, 8.599, 23.981], [0.372, 7.969, 17.79], [7.65, 9.6, 20.149], [2.322, 8.491, 19.86], [0.576, 10.035, 25.507], [7.575, 7.229, 25.447], [3.821, 11.071, 21.316], [2.325, 5.936, 25.079], [7.574, 3.351, 23.981], [0.48, 8.378, 21.742], [3.998, 8.308, 21.884], [0.576, 3.35, 23.98], [5.825, 4.47, 23.685], [4.153, 3.108, 21.847], [7.17, 9.664, 18.116], [0.613, 3.088, 21.904], [5.828, 1.944, 23.499], [9.325, 5.936, 25.08], [0.573, 1.976, 25.451], [2.312, 3.117, 19.823], [7.909, 10.535, 14.068], [8.677, 8.341, 17.005], [2.284, 5.944, 13.42], [10.13, 1.92, 17.75], [4.05, 8.767, 15.631], [9.298, 10.768, 19.653], [5.756, 0.952, 17.932], [3.401, 8.575, 12.971], [9.662, 2.938, 19.898], [9.393, 5.482, 19.648], [9.275, 10.564, 16.366], [4.161, 0.578, 13.21], [3.564, 5.776, 20.915], [1.558, 2.301, 16.393], [5.446, 1.778, 14.397], [0.579, 3.118, 14.599], [2.559, 10.617, 16.448], [6.982, 6.68, 16.838], [5.811, 6.697, 21.371], [5.692, 3.938, 14.921], [2.215, 6.039, 15.744], [3.435, 3.873, 16.212], [1.504, 5.348, 18.622], [4.939, 7.314, 17.458], [6.002, 5.052, 19.912], [2.665, 3.937, 14.02], [7.73, 4.495, 16.265], [5.95, 5.102, 12.973], [8.049, 5.629, 13.697], [5.33, 2.51, 19.582]]}, "run_times": ["melt and quench of 2 cells with the learned potential PET-MAD, 64 runs (174 atoms): 2,532 to 4,941 s each on 4 vCPUs (AMD EPYC, Intel Xeon).", "r²SCAN relaxation in VASP, 127 runs (174 atoms): 2,236 to 8,205 s each on 16 vCPUs (AMD EPYC, Intel Xeon).", "HSE06 single point in VASP, 4 runs (174 atoms): 1,864 to 2,504 s each on 16 vCPUs (AMD EPYC, Intel Xeon)."]}